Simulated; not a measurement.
{"formula": "Nb2PtAu2", "space_group": "Immm", "property": "electric field gradients and quadrupole couplings", "method": {"name": "r²SCAN", "program": "dft", "known_error": "These runs use's own PAW data, which differ from the ground state's."}, "notes": ["The gradients are for atoms at rest. Vzz is the tensor's principal value of largest size. A coupling is the size of eQVzz/h, for the isotope's tabulated quadrupole moment Q (Stone, IAEA, INDC(NDS)-0833, 2021).", "Spin–orbit coupling is left out, which can move the gradients at and beside Pt and Au. In our tests it moved some heavy elements' by next to nothing, and Bi's in Bi₂Se₃ by over half.", "We haven't compared a gradient at Pt with measurement, so the known error doesn't cover it."], "caution": "Some of these results are doubtful; see the notes after them.", "structure": {"cell": {"a": 2.863, "b": 4.11, "c": 14.339}, "sites": [["Nb", "4i", 0, 0, 0.4037], ["Pt", "2a", 0, 0, 0], ["Au", "4i", 0, 0, 0.1987]], "relaxed_in": "r²SCAN", "starting_structure": "a calculated one from the Alexandria database"}, "values": {"sites": {"Nb": {"Vzz_1e21_V_per_m2": -3.02, "asymmetry": 0.56, "isotope": "93Nb", "quadrupole_coupling_size_MHz": 23.3, "highest_NQR_line_MHz": 3.79}, "Pt": {"Vzz_1e21_V_per_m2": -13.2, "asymmetry": 0.9}, "Au": {"Vzz_1e21_V_per_m2": -3.25, "asymmetry": 0.61, "Vzz_axis": "along c (along its bonds to Nb and Pt)", "isotope": "197Au", "quadrupole_coupling_size_MHz": 43.0, "highest_NQR_line_MHz": 22.8}}}, "ground_state": {"method": "r²SCAN", "program": "dft", "energy_above_hull_meV_per_atom": 38, "magnetic_order": "none"}, "notes_on_the_results": {"notes": ["By Löwdin's projections in the DFT code, Au's d orbitals hold 9.59 electrons, and dxy + dx²−y² − (dxz + dyz)/2 − dz² is +0.04, with z along the axis of Vzz. These counts move charge from anions to cations, so they compare only between sites with like neighbours, and to about 0.03 electron. A positive imbalance makes Vzz more positive, but uneven p orbitals, which aren't counted, often outweigh it.", "The gradient at Pt is what is left of large parts that cancel.", "The gradient at Au is less sure than the known error says. Those of linear gold(I) were 11 to 38% too small, and those of square-planar gold(III) up to 1.9 mm/s off, most of all where the measured one is near zero.", "At Nb and Pt, a coarser mesh of k-points may change the gradient by up to a quarter, or by 0.04 × 10²¹ V/m² where it is small.", "Where the asymmetry is near 1, Vzz's sign and axis say little."]}, "run_times": {"this_property": ["r²SCAN single point with electric field gradients (5 atoms, 4,480 k-points): 2.3 min on 4 vCPUs (Intel Xeon).", "r²SCAN single point with electric field gradients on a coarser k-mesh as a check (5 atoms, 2,592 k-points): 17 s on 4 vCPUs (AMD EPYC).", "r²SCAN single point (5 atoms, 1,200 k-points): 21 s on 4 vCPUs (AMD EPYC).", "Together these used 12 vCPU-minutes."]}}